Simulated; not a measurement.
{"what": "The passage of one Ir atom through monolayer 1H-MoTe₂ with O in place of one Te of the upper face.", "series": ["Metals through monolayer 1H-MoTe₂ with O in place of one Te of the upper face (the metal changes)", "Ir through openings in monolayer 1H-MoTe₂ (the opening changes)", "Ir through sheets with O in place of one chalcogen of the upper face (the sheet changes)"], "method": "Plane-wave PAW DFT in our DFT code, with a smooth cutoff about 570 eV, Gaussian smearing of 0.01 eV, a dipole correction and a search for lower electronic states at each minimum and top. Structures, and every value that names no other method, are from r²SCAN+rVV10 on Γ alone, at its own lattice constant. The values of HSE06+rVV10, rev-vdW-DF2, RPBE are single points at those structures, and not their own minima or saddles. HSE06's rVV10 has our DFT code's own fitted damping. RPBE has no dispersion. Each value under energies includes the change that r²SCAN+rVV10 gave on a Γ-centred 3×3 k-mesh. The periodic cell is neutral, with one guest, and the sheet free-standing, with no substrate, metal film or field. Energies are static, with no zero-point or thermal terms, and with collinear spin and no spin–orbit coupling.", "search": "The learned potential PET-MAD-S 1.6 proposed the structures: it dropped the atom on up to ten spots of each face (or of one, where they're alike) and put it at 16 random places in the sheet, all within 2.6 Å of the defect's middle, and relaxed 12 ways through, of which 2 had their minima relaxed in DFT. The minima and tops given here were then relaxed in r²SCAN+rVV10, with every atom free and the cell fixed, the tops by a climbing elastic band. The atom was also dropped into the widest channel, and straight over the potential's best landing, in r²SCAN+rVV10 itself. The path is the lowest over all those hops, which may be joined through copies by symmetry. Hops that looked far lower than the highest weren't climbed. No search was made for a path on which one of the sheet's atoms goes on in the guest's place, so a lower route may exist. Bands were split at their relaxed dips, which then count as stops. The landings and the path were chosen on the coarser k-mesh. In choosing the deepest minimum, one more within 0.15 eV of the lowest was also compared on the finer one.", "lab_check": "The barriers are unchecked, as we found no measured one for a metal's passage through a known opening. Against related measurements, mostly on supported sheets or bulk crystals, r²SCAN+rVV10 missed two of our marks. Taking a top under the free atom's energy plus 0.3 eV as passable, it gave 4 of 5 reported outcomes (3 of them inferred with DFT's help), but not the only one that was blocked, Au at bilayer silica. For K on graphene it gave a binding 46% (0.46 eV) stronger, and a height just over 7% lower, than those on graphite, against marks of 25% and 7%. It met our marks on 6 bond lengths in graphene's holes (1.2% off on average; 4 are EXAFS fits of N-doped carbon powders) and on adatoms' sites and magnetism (5 of 6 right, but not Co's site).", "known_errors": "The search can miss a lower path or minimum. A second one, with other random starts and twice the effort, moved 5 of 58 random cases' barriers by over 0.1 eV: one down by 0.4 eV (53%), and four up by 8 to 14%. Another learned potential led DFT to a barrier over 0.1 eV lower in 2 of 27 (by 4 to 5%), and to such a deeper minimum in 1 of 28 (by 7% of its binding). Cells about twice as large moved 10 barriers by 0.05 eV on average (1.5% of their mean, but 45% of the smallest), and their binding energies by up to 7%, though the cases that depend most on the k-mesh weren't among them. In 4 cases VASP, on the same structures, differed by up to 0.02 eV in the barrier (at most 8%) and up to 0.13 eV in the binding energy (29% of that one).", "definitions": "A minimum counts if the guest has pulled none of the sheet's atoms from its place and lies within 3.4 Å of the defect's axis, or else only where no other was found. A landing is the lowest such one that an atom dropped from that side relaxed into, which can lie within the sheet, or at which the proposed paths stopped at over 2.3 Å from the middle on that side, if the way from there has the same top. A barrier is the path's top over that landing, so it leaves out the energy to get away again afterwards. The binding energy is the free atom's and the empty sheet's, less that of the deepest minimum that counts, which needn't lie on the path. A height is over the sheet's middle plane, as that lies about the atom. The solid metal is fcc Ir. Where the atom slides on from such a landing, over humps of under 0.1 eV, to a minimum that still lies over 0.2 Å on its side, that is the landing instead.", "doubts": ["Some of these results are doubtful; see the notes after them."], "empty_sheet": {"cell": "Mo21O1Te41", "unstrained_lattice_constant_A": 3.54, "faces_are_alike": false, "widest_straight_channel_radius_to_the_nuclei_A": 1.92, "cell_moment_muB": {"r²SCAN+rVV10": 0.0, "HSE06+rVV10": 0.0, "rev-vdW-DF2": 0.0, "RPBE": 0.0}, "highest_filled_and_lowest_empty_level_from_the_upper_vacuum_eV": {"r²SCAN+rVV10": [-5.13, -4.0], "HSE06+rVV10": [-5.37, -3.89]}, "about": "This is the lowest form that was found from starts near the plain cut. One whose atoms have hopped to other sites could be lower.", "largest_move_as_the_opening_relaxed_A": 0.35}, "free_atom_moment_muB": {"r²SCAN+rVV10": 3.0, "HSE06+rVV10": 3.0, "rev-vdW-DF2": 3.0, "RPBE": 3.0}, "outcome": "From above the atom can stop at a height of 1.8 Å, but a way that never rises more than 0.1 eV above that leads on to a minimum that is 0.23 eV lower, in r²SCAN+rVV10 on the coarser k-mesh. So that minimum is taken as the landing. A trap lies on the path, out of which the atom has to climb about 1.7 eV in r²SCAN+rVV10, more than the barrier from above. On the way from below the atom meets a trap, out of which it has to climb about 1.6 eV in r²SCAN+rVV10, more than the barrier from that side.", "energies": {"barrier_from_below_eV": {"r²SCAN+rVV10": 0.13, "HSE06+rVV10": 0.17, "rev-vdW-DF2": 0.15, "RPBE": 0.22}, "binding_energy_eV": {"r²SCAN+rVV10": 5.03, "HSE06+rVV10": 5.17, "rev-vdW-DF2": 5.09, "RPBE": 3.88}, "top_over_the_free_atom_eV": {"r²SCAN+rVV10": -3.41, "HSE06+rVV10": -3.26, "rev-vdW-DF2": -3.61, "RPBE": -2.6}, "top_over_the_deepest_minimum_eV": {"r²SCAN+rVV10": 1.63, "HSE06+rVV10": 1.91, "rev-vdW-DF2": 1.48, "RPBE": 1.28}, "deepest_minimum_over_the_solid_metal_eV": {"r²SCAN+rVV10": 2.55}, "top_over_the_solid_metal_eV": {"r²SCAN+rVV10": 4.17}, "deepest_minimum_over_an_adatom_on_the_perfect_sheet_eV": {"r²SCAN+rVV10": -1.59, "HSE06+rVV10": -1.81, "rev-vdW-DF2": -1.43, "RPBE": -1.16}, "top_over_an_adatom_on_the_perfect_sheet_eV": {"r²SCAN+rVV10": 0.04, "HSE06+rVV10": 0.11, "rev-vdW-DF2": 0.05, "RPBE": 0.12}}, "landing_from_above": {"nearest_neighbours_A": {"O": [2.13], "Mo": [2.33, 2.76, 2.77], "Te": [2.5, 2.66]}, "guest_hirshfeld_moment_muB": 0.27, "guest_bader_charge_e": -0.37, "sheet_bonds_opened": ["Mo–Te from 2.76 to 3.88 Å"], "largest_move_of_a_sheet_atom_A": 0.78, "cell_moment_muB": {"r²SCAN+rVV10": 1.0, "HSE06+rVV10": 1.0, "rev-vdW-DF2": 1.0, "RPBE": 1.0}, "highest_filled_and_lowest_empty_level_from_the_upper_vacuum_eV": {"r²SCAN+rVV10": [-4.9, -4.41], "HSE06+rVV10": [-5.19, -4.26]}}, "landing_from_below": {"height_A": -2.8, "nearest_neighbours_A": {"Te": [2.47, 2.48, 2.48], "Mo": [2.8]}, "guest_hirshfeld_moment_muB": 0.41, "guest_bader_charge_e": -0.52, "largest_move_of_a_sheet_atom_A": 0.33, "cell_moment_muB": {"r²SCAN+rVV10": 1.0, "HSE06+rVV10": 1.0, "rev-vdW-DF2": 1.0, "RPBE": 1.0}, "highest_filled_and_lowest_empty_level_from_the_upper_vacuum_eV": {"r²SCAN+rVV10": [-4.94, -4.52], "HSE06+rVV10": [-5.25, -4.28]}}, "deepest_minimum": {"height_A": -0.65, "nearest_neighbours_A": {"Mo": [2.36, 2.94, 3.09], "Te": [2.57, 2.6, 2.66, 2.68]}, "guest_hirshfeld_moment_muB": 0.03, "guest_bader_charge_e": -0.71, "sheet_bonds_opened": ["Mo–Te from 2.76 to 3.28 Å", "Mo–Te from 2.73 to 4.92 Å"], "sheet_bonds_made": ["Mo–Te from 4.30 to 2.94 Å"], "largest_move_of_a_sheet_atom_A": 1.42, "cell_moment_muB": {"r²SCAN+rVV10": 1.0, "HSE06+rVV10": 1.0, "rev-vdW-DF2": 1.0, "RPBE": 1.0}, "highest_filled_and_lowest_empty_level_from_the_upper_vacuum_eV": {"r²SCAN+rVV10": [-4.79, -4.2], "HSE06+rVV10": [-5.17, -4.1]}}, "top_of_the_path": {"height_A": -2.42, "nearest_neighbours_A": {"Te": [2.46, 2.5, 2.52], "Mo": [2.51]}, "guest_hirshfeld_moment_muB": 0.41, "guest_bader_charge_e": -0.6, "sheet_bonds_opened": ["Mo–Te from 2.73 to 3.42 Å"], "largest_move_of_a_sheet_atom_A": 0.52, "cell_moment_muB": {"r²SCAN+rVV10": 1.0, "HSE06+rVV10": 1.0, "rev-vdW-DF2": 1.0, "RPBE": 1.0}, "highest_filled_and_lowest_empty_level_from_the_upper_vacuum_eV": {"r²SCAN+rVV10": [-4.89, -4.49], "HSE06+rVV10": [-5.17, -4.3]}, "energy_of_bending_the_sheet_alone_eV": 1.96}, "path": {"about": "From above to below, in r²SCAN+rVV10, without the finer mesh. Energies count from the landing from above, and the images' include the smearing's entropy.", "steps": [{"minimum_eV": 0.0, "height_A": 1.3, "nearest_neighbours_A": {"O": [2.13], "Mo": [2.33, 2.76, 2.77], "Te": [2.5, 2.66]}}, {"hop": "climbed", "top_eV": 0.22, "images_height_A": [1.3, 1.41, 1.48, 1.42, 1.33], "images_eV": [0.0, 0.08, 0.22, 0.11, 0.01], "images_cell_moment_muB": [1.0, 1.0, 1.0, 1.0, 1.0]}, {"minimum_eV": 0.01, "height_A": 1.33, "nearest_neighbours_A": {"O": [2.14], "Mo": [2.34, 2.77, 2.78], "Te": [2.49, 2.64]}}, {"hop": "climbed", "top_eV": "at one of its ends", "images_height_A": [1.38, 1.82], "images_eV": [0.02, 0.24], "images_cell_moment_muB": [1.0, 1.0]}, {"minimum_eV": 0.24, "height_A": 1.82, "nearest_neighbours_A": {"O": [2.21], "Mo": [2.42, 3.09], "Te": [2.47, 2.7, 2.86]}}, {"hop": "climbed", "top_eV": "at one of its ends", "images_height_A": [1.82, 1.5, 1.23, 1.17, 1.15], "images_eV": [0.24, 0.09, 0.0, -0.46, -0.66], "images_cell_moment_muB": [1.0, 1.0, 1.0, 1.0, 1.0]}, {"minimum_eV": -0.66, "height_A": 1.15, "nearest_neighbours_A": {"O": [1.96], "Mo": [2.28, 2.64, 2.96], "Te": [2.58, 2.77]}}, {"hop": "climbed", "top_eV": 0.52, "images_height_A": [1.15, 0.62, 0.16, -0.36, -0.64, -0.71, -0.8], "images_eV": [-0.66, -0.06, 0.52, -0.08, -0.11, -0.54, -0.75], "images_cell_moment_muB": [1.0, 1.0, 1.0, 1.0, 1.0, 1.0, 1.0]}, {"minimum_eV": -0.75, "height_A": -0.8, "nearest_neighbours_A": {"Mo": [2.45, 2.82, 2.84], "Te": [2.6, 2.6, 2.7, 2.85, 2.95]}}, {"hop": "climbed", "top_eV": -0.66, "images_height_A": [-0.8, -0.76, -0.71, -0.67, -0.65], "images_eV": [-0.75, -0.66, -0.83, -1.01, -1.06], "images_cell_moment_muB": [1.0, 1.0, 1.0, 1.0, 1.0]}, {"minimum_eV": -1.06, "height_A": -0.65, "nearest_neighbours_A": {"Mo": [2.36, 2.94, 3.09], "Te": [2.57, 2.6, 2.66, 2.68]}}, {"hop": "climbed", "top_eV": 0.65, "images_height_A": [-0.65, -1.45, -1.5, -2.42, -2.8], "images_eV": [-1.06, 0.0, -0.04, 0.65, 0.53], "images_cell_moment_muB": [1.0, 1.0, 1.0, 1.0, 1.0]}, {"minimum_eV": 0.53, "height_A": -2.8, "nearest_neighbours_A": {"Te": [2.47, 2.48, 2.48], "Mo": [2.8]}}], "crosses_this_far_from_the_axis_A": 1.9}, "structures": {"about": "Cartesian positions in Å, from r²SCAN+rVV10, of the guest and of 24 of the sheet's atoms about its way.", "cell": [[15.928, 3.065, 0.0], [-10.619, 12.261, 0.0], [0.0, 0.0, 18.0]], "empty": ["Mo -1.58 0.92 -0.10", "O 0.00 0.00 0.85", "Te 0.00 0.00 -2.14", "Te -1.72 2.95 1.76", "Te -1.78 3.04 -1.80", "Mo 3.52 -2.03 -0.02", "Mo 1.58 0.91 -0.10", "Te 3.41 0.01 1.76", "Te 3.52 0.02 -1.80", "Mo 0.00 4.06 -0.02", "Te 1.72 2.94 1.76", "Te 1.78 3.03 -1.80", "Mo 5.28 1.04 0.02", "Mo 3.54 4.05 0.02", "Te 5.30 3.05 1.84", "Te 5.32 3.07 -1.77", "Mo -3.52 -2.03 -0.02", "Te -1.69 -2.96 1.76", "Te -1.75 -3.06 -1.80", "Te -3.40 0.02 1.76", "Te -3.52 0.02 -1.80", "Mo 0.00 -1.82 -0.10", "Te 1.69 -2.96 1.76", "Te 1.74 -3.06 -1.80"], "landing_from_above": ["Ir 1.73 -0.50 1.33", "Mo -1.75 0.94 -0.20", "O -0.30 -0.03 0.86", "Te -0.11 -0.03 -2.17", "Te -1.73 2.96 1.65", "Te -1.79 3.08 -1.90", "Mo 3.74 -2.11 0.29", "Mo 1.30 1.21 -0.19", "Te 4.03 -0.13 2.21", "Te 3.47 0.04 -1.48", "Mo 0.02 4.13 -0.11", "Te 1.67 3.02 1.76", "Te 1.79 3.17 -1.97", "Mo 5.42 1.05 0.12", "Mo 3.51 4.01 0.00", "Te 5.31 3.10 1.85", "Te 5.31 3.01 -1.76", "Mo -3.52 -2.05 -0.08", "Te -1.82 -3.01 1.82", "Te -1.76 -3.10 -1.88", "Te -3.48 0.02 1.69", "Te -3.61 0.00 -1.91", "Mo -0.23 -1.90 -0.02", "Te 1.68 -3.09 1.92", "Te 1.81 -2.96 -1.57"], "landing_from_below": ["Ir 1.83 1.04 -3.01", "Mo -1.58 0.95 -0.12", "O 0.05 0.03 0.75", "Te -0.24 -0.13 -2.33", "Te -1.71 2.94 1.77", "Te -1.80 3.05 -1.83", "Mo 3.52 -2.09 -0.03", "Mo 1.58 0.90 -0.22", "Te 3.38 0.02 1.66", "Te 3.72 -0.11 -1.90", "Mo -0.05 4.08 -0.03", "Te 1.71 2.89 1.66", "Te 1.76 3.27 -1.90", "Mo 5.32 1.05 0.01", "Mo 3.56 4.07 0.02", "Te 5.29 3.05 1.84", "Te 5.33 3.08 -1.78", "Mo -3.52 -2.03 0.00", "Te -1.68 -2.95 1.76", "Te -1.76 -3.09 -1.78", "Te -3.39 0.03 1.76", "Te -3.56 0.03 -1.77", "Mo 0.03 -1.83 -0.12", "Te 1.68 -2.94 1.76", "Te 1.74 -3.08 -1.83"], "deepest_minimum": ["Ir 2.22 0.49 -0.66", "Mo -1.91 0.77 0.00", "O -0.48 -0.17 1.15", "Te -0.04 0.03 -2.00", "Te -1.72 2.90 1.84", "Te -1.68 3.01 -1.61", "Mo 3.70 -2.01 -0.22", "Mo 0.59 1.42 0.77", "Te 3.45 0.02 1.57", "Te 3.99 -0.24 -2.37", "Mo 0.08 4.22 0.19", "Te 1.85 3.35 2.16", "Te 1.80 2.99 -1.55", "Mo 5.23 0.97 -0.20", "Mo 3.61 4.15 0.09", "Te 5.33 2.97 1.75", "Te 5.28 3.13 -1.84", "Mo -3.55 -2.04 -0.03", "Te -1.72 -2.98 1.77", "Te -1.75 -3.04 -1.81", "Te -3.62 -0.08 1.87", "Te -3.62 -0.03 -1.90", "Mo -0.07 -1.84 -0.06", "Te 1.80 -2.91 1.63", "Te 1.74 -3.04 -1.83"], "top_of_the_path": ["Ir 1.81 1.11 -2.65", "Mo -1.63 0.93 -0.14", "O -0.04 -0.03 0.82", "Te -0.34 -0.16 -2.30", "Te -1.69 2.94 1.74", "Te -1.82 3.04 -1.85", "Mo 3.56 -2.05 -0.03", "Mo 1.55 0.63 -0.20", "Te 3.44 0.02 1.69", "Te 3.87 -0.14 -1.97", "Mo -0.07 4.11 -0.10", "Te 1.71 2.82 1.50", "Te 1.80 3.49 -2.05", "Mo 5.35 1.07 -0.02", "Mo 3.61 4.12 -0.04", "Te 5.27 3.06 1.82", "Te 5.36 3.09 -1.81", "Mo -3.53 -2.05 0.02", "Te -1.70 -2.97 1.81", "Te -1.80 -3.12 -1.78", "Te -3.41 0.03 1.77", "Te -3.62 0.01 -1.76", "Mo -0.07 -1.86 -0.11", "Te 1.68 -2.92 1.74", "Te 1.73 -3.05 -1.79"]}, "notes_on_the_results": {"doubts": ["The finer k-mesh moved r²SCAN+rVV10's barrier from 0.65 to 0.55 eV, so it probably depends on the cell's size too."]}, "run_times": ["relaxation with r²SCAN+rVV10 in our DFT code (3 atoms): 9 s on 8 vCPUs (AMD EPYC).", "starting structures, relaxed by the learned potential PET-MAD-S 1.6 (63 atoms): 37 s on 4 vCPUs (AMD EPYC).", "r²SCAN+rVV10 relaxations in our DFT code, with searches for lower electronic states, 23 runs (63 to 64 atoms): 151 to 1,486 s each on 16 vCPUs (AMD EPYC, Intel Xeon).", "a search for resting places and paths, by the learned potential PET-MAD-S 1.6 (64 atoms): 1,847 s on 8 vCPUs (AMD EPYC).", "r²SCAN+rVV10 climbing elastic band in our DFT code, with a search for lower electronic states at its top, 12 runs (64 atoms): 1,562 to 6,125 s each on 16 vCPUs (AMD EPYC, Intel Xeon, Intel Xeon 6975P-C).", "single points in our DFT code, with searches for lower electronic states, by r²SCAN+rVV10, rev-vdW-DF2, RPBE, 7 runs (1 to 64 atoms): 139 to 1,942 s each on 16 vCPUs (AMD EPYC, Intel Xeon 6975P-C).", "HSE06+rVV10 single point in our DFT code, started from r²SCAN+rVV10's, with searches for lower electronic states (64 atoms): 75 s on one H100.", "HSE06+rVV10 single point in our DFT code, started from r²SCAN+rVV10's, with searches for lower electronic states, 5 runs (1 to 64 atoms): 32 to 108 s each on one H200.", "single points in our DFT code, with searches for lower electronic states, by r²SCAN+rVV10 (63 atoms): 527 s on 16 vCPUs (Intel Xeon).", "r²SCAN+rVV10 relaxation of the solid metal in our DFT code (1 atoms): 9 s on 8 vCPUs (AMD EPYC)."]}